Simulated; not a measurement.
{"formula": "CoGa3", "space_group": "P4_2/mnm", "property": "relaxed structure and ground state", "method": {"name": "LAK", "program": "VASP 6.6.1", "in_general": "The crystal is relaxed with density functional theory in VASP, a plane-wave PAW code, using LAK, a meta-GGA functional, with spin. DFT starts from a learned potential's guess (PET-MAD or PET-OMat) where that lies near the starting structure, and from the starting structure too where the guess goes far. A few collinear magnetic orders are tried wherever a moment survives, and the relaxation keeps the starting symmetry unless such an order lowers it. All this is at 0 K, for perfectly ordered crystals, without zero-point energy, spin–orbit coupling, a Hubbard U or long-range dispersion forces. VASP gives the energies, forces and stresses, and our own optimiser moves the atoms and the cell, with the stress corrected for the finite cutoff."}, "structure": {"cell": {"a": 6.31, "c": 6.604}, "sites": [["Co", "4f", 0.158, 0.158, 0], ["Ga", "4c", 0, 0.5, 0], ["Ga", "8j", 0.3474, 0.3474, 0.2623]], "relaxed_in": "LAK", "starting_structure": "a measured one from the Crystallography Open Database", "before_relaxation": {"space_group": "P4_2/mnm", "cell": {"a": 6.23, "c": 6.431}, "sites": [["Co", "4f", 0.1538, 0.1538, 0], ["Ga", "4c", 0, 0.5, 0], ["Ga", "8j", 0.348, 0.348, 0.2546]]}}, "values": {"volume_Å3_per_atom": 16.43, "density_g_per_cm3": 6.77, "formation_energy_eV_per_atom": -0.07, "band_gap_eV": 0.0, "magnetic_order": "ferromagnetic", "net_spin_moment_μB_per_formula_unit": 1.0, "largest_atomic_spin_moment_μB": 1.09}, "measured": ["Measured at an unlisted temperature: a = 6.230 Å and c = 6.431 Å (Journal of Solid State Chemistry 164, 100, 2002; COD 1536084). The relaxed volume is 5.3% larger. In the measured cell, the relaxed fractional coordinates put every atom within 0.05 Å of its measured place."], "notes_on_the_results": {"notes": ["Relaxed CoGa₃: space group P4_2/mnm, 16 atoms in the primitive cell, 16.43 Å³ per atom, 6.77 g/cm³", "Neighbours: Co has 8 Ga (2 at 2.38, 2 at 2.42 and 4 at 2.51 Å) and 1 Co at 2.82 Å. Ga1 has 2 Co at 2.38 Å (180° apart) and 8 Ga (4 at 2.86 and 4 at 2.95 Å). Ga2 has 3 Co (1 at 2.42 and 2 at 2.51 Å) and 5 Ga (1 at 2.72, 2 at 2.86 and 2 at 2.95 Å).", "Formation energy: −0.070 eV per atom, from ferromagnetic fcc Co (space group Fm-3m; LAK puts this form 66 meV per atom lower than hcp Co) and α-Ga (space group Cmce).", "Magnetism: ferromagnetic, with a net moment of 1.00 μB per formula unit (μ₀M = 0.177 T). The moments within atomic spheres, whose radii are about 0.4 of each atom's shortest bond and so grow with it, are Co 1.09 μB.", "This is the lowest state found from ten collinear starts (two more did not converge). On the structure relaxed from parallel spins, rougher runs with fewer k-points give the states these energies in meV per Co, by the share of Co–Co pairs that are opposed: parallel, 0; none at 2.83 Å, half at 4.72 Å and none at 4.75 Å (0.7 μB on Co), +40; all at 2.83 Å, half at 4.72 Å and none at 4.75 Å (0.6 μB on Co), +48; none at 2.83 Å, half at 4.72 Å and all at 4.75 Å (0.4 μB on Co), +49. With each relaxed and with the full k-points, the best other state lies 36 meV per Co higher. The list leaves out further states, from +57 up.", "Band gap (LAK): none, so it is a metal. Its electrons could fill whole bands, but these overlap the next by at least 1.43 eV. The density of states at the Fermi level, averaged over about 0.1 eV, is 0.19 per eV per atom. Its spin polarisation is 100%, in favour of the majority spin. It is a half-metal: the minority spin has a gap of 1.14 eV, with the Fermi level 0.95 eV above the gap's lower edge."]}, "run_times": {"this_calculation": ["VASP, LAK single point, 7 runs (16 atoms, light settings): from 8.2 min (5×5×5 k-mesh) to 68 min (5×5×5 k-mesh, spin-polarised) on 4 vCPUs, summing to 3.5 h.", "VASP, LAK single point, 14 runs (spin-polarised): from 8.8 min (16 atoms, 5×5×5 k-mesh, light settings) to 3.4 h (32 atoms, 48 k-points, light settings) on 16 vCPUs, summing to 13 h.", "The learned potential PET-OMat, finite-difference Hessian to precondition DFT's relaxation, 5 runs: from 9 s to 15 s (both of those: 16 atoms) on 4 vCPUs (AMD EPYC), summing to 60 s.", "VASP, LAK relaxation, 4 runs (16 atoms, spin-polarised): from 74 min (5×5×5 k-mesh, 10 steps) to 3.5 h (5×5×5 k-mesh, 19 steps) on 16 vCPUs, summing to 10 h.", "VASP, LAK relaxation (32 atoms, 75 k-points, spin-polarised, 10 steps): 2.1 h on 32 vCPUs (Intel Xeon).", "VASP, LAK single point, unfinished, 2 runs (32 atoms, spin-polarised, light settings): 6.0 h (75 k-points) and 6.0 h (54 k-points) on 16 vCPUs (AMD EPYC).", "VASP, LAK single point with band energies (16 atoms, 192 k-points, bands at 92 k-points, spin-polarised): 1.9 h on 16 vCPUs (AMD EPYC).", "Together these used 671 vCPU-hours."]}}